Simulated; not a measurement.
{"material": "amorphous Si₇₇K₂₃ oxide", "family": "silicate glasses and oxynitrides", "design": {"base": "Si", "second": "K", "second_percent": 23, "third": null, "third_percent": 0, "fourth": null, "fourth_percent": 0, "nitrogen": 0}, "nominal_atomic_percent": {"K": 8.66, "O": 62.34, "Si": 29.0}, "method": "One cell of this glass, which learned potentials quenched from the melt and DFT then relaxed. One cell's values scatter about the glass's. Springs kept the hot anions from pairing. So fast a quench leaves more disorder than a real glass has, and the composition may really crystallise or unmix. VASP then calculated the cells in r²SCAN+rVV10 at one k-point, without spin. A cell counts as relaxed if no force is over 0.15 eV/Å. A learned potential proposes how the ions follow a strain or a field, and directions in which it slides are pinned. That can leave one cell's modulus a fifth too high. The moduli are Voigt's averages, an upper bound. Neighbours are counted within 1.32 times the cation's usual distance to its three nearest anions, and their means are over the cations. The mean bond length averages each kind of bond's median. The formation energy is from the elements' crystals and molecules, whose runs had their own cutoff and k-meshes, with no correction. The electrons' responses are plain r²SCAN's. The spectrum is of independent electrons on a finer mesh, with the empty bands raised by HSE06's shift. Tauc's line is fitted where α is 30,000 to 200,000 per cm, and no gap is given where it ends well below the cells' lowest transitions. The index is at 633 nm, from ε∞ in a finite field, with that spectrum's dispersion.", "check_against_measurements": {"summary": "Against measurements on dense films and bulk glasses of oxides and oxynitrides, this method's mean error, and its root-mean-square error in a change, were: density 1% low and 5% (45 cases); Young's modulus 18% low and 21% (29 cases); index 1% high and 3% (34 cases); dielectric constant κ 3% low and 37% (76 cases); Tauc gap 13% low and 23% (31 cases, and 1 with no value). Over amorphous materials of all sorts, they were 1% high and 2% for 50 bond lengths, and 1% high and 13% for 53 coordination numbers. No formation energy or thermal conductivity was compared.", "properties": {"density": {"bar": "met", "least_change_taken_as_resolved": "12%"}, "Young's modulus": {"bar": "missed, with an error in a change of 21% (23% among films), against a bar of 11% and 64% for predicting no change", "least_change_taken_as_resolved": "26%"}, "refractive index": {"bar": "missed, with an error in a change of 4.1% among films, against a bar of 3.5% and 19% for predicting no change", "least_change_taken_as_resolved": "7%"}, "dielectric constant κ": {"bar": "missed, with an error in a change of 37% (45% among films), against a bar of 15% and 90% for predicting no change", "least_change_taken_as_resolved": "45%"}, "Tauc gap": {"bar": "missed, with an error in a change of 23%, against a bar of 9% and 39% for predicting no change", "least_change_taken_as_resolved": "26%"}, "mean bond length": {"bar": "missed, with an error in a change of 2.7% among films, against a bar of 2% and 22% for predicting no change", "least_change_taken_as_resolved": "4%"}, "mean coordination number": {"bar": "missed, with an error in a change of 13% (15% among films), against a bar of 10% and 69% for predicting no change", "least_change_taken_as_resolved": "17%"}}}, "atoms_in_the_cell": {"K": 8, "O": 62, "Si": 29}, "density_g_per_cm3": 2.231, "youngs_modulus_gpa": 51.235, "mean_coordination": 4.432, "mean_bond_length_angstrom": 1.967, "formation_energy_ev_per_atom": -2.892, "static_dielectric_constant": 4.781, "refractive_index": 1.464, "tauc_gap_ev": 6.577, "bulk_modulus_gpa": 29.263, "shear_modulus_gpa": 21.203, "electronic_dielectric_constant": 2.117, "hse06_gap_between_levels_at_gamma_ev": 5.442, "failures": [], "structure_from_the_learned_potential": {"cubic_cell_side_angstrom": 11.658, "positions_angstrom": {"K": [[6.457, 8.86, 5.388], [5.276, 8.294, 11.328], [4.747, 3.526, 2.016], [2.855, 7.61, 6.096], [10.285, 10.405, 6.107], [2.819, 10.125, 3.499], [10.055, 6.852, 1.41], [7.857, 5.339, 5.057]], "O": [[1.712, 11.573, 0.452], [8.885, 11.645, 10.694], [8.522, 8.706, 6.992], [4.724, 0.022, 8.18], [11.597, 5.332, 6.705], [4.553, 4.626, 8.171], [4.364, 10.015, 9.801], [7.527, 2.321, 11.229], [1.203, 6.613, 8.678], [1.025, 6.639, 1.858], [2.333, 3.46, 8.92], [11.389, 4.817, 2.672], [1.273, 5.739, 4.477], [9.666, 3.258, 3.98], [3.679, 2.393, 6.975], [11.125, 10.36, 11.197], [8.51, 4.96, 10.508], [9.342, 3.945, 1.322], [1.019, 9.211, 1.387], [3.289, 2.24, 4.408], [8.005, 7.223, 9.207], [5.4, 6.359, 1.708], [3.824, 0.785, 10.717], [1.863, 3.648, 2.765], [4.431, 7.823, 3.85], [7.107, 2.837, 6.557], [1.161, 1.12, 3.56], [10.391, 7.233, 8.12], [9.808, 2.972, 10.708], [3.572, 6.522, 9.769], [1.166, 9.912, 5.554], [4.781, 9.004, 7.225], [11.018, 2.171, 2.055], [0.9, 3.224, 5.187], [6.038, 3.59, 4.261], [1.664, 5.082, 10.877], [11.305, 11.202, 2.037], [1.585, 7.666, 11.101], [9.105, 3.616, 8.126], [7.896, 6.319, 2.743], [7.04, 4.469, 0.807], [7.74, 1.482, 4.372], [4.082, 4.131, 10.724], [7.487, 6.961, 0.187], [6.045, 5.832, 9.991], [2.047, 2.487, 11.406], [7.957, 1.359, 8.656], [3.105, 5.682, 2.72], [11.036, 4.896, 9.256], [9.421, 1.732, 6.328], [10.252, 0.67, 4.109], [1.391, 0.641, 9.637], [10.722, 11.44, 8.803], [5.426, 1.156, 5.381], [6.333, 0.195, 10.38], [2.485, 4.754, 6.595], [3.094, 0.036, 5.78], [0.84, 0.481, 7.08], [2.501, 10.211, 7.855], [11.321, 2.357, 8.632], [3.33, 7.951, 1.456], [9.448, 9.293, 9.493]], "Si": [[6.51, 2.353, 5.068], [0.24, 0.869, 8.527], [1.835, 10.929, 6.538], [7.726, 1.044, 10.251], [10.364, 3.601, 2.494], [4.865, 11.594, 9.805], [9.041, 8.157, 8.357], [4.128, 6.938, 2.588], [10.282, 3.463, 9.267], [3.883, 1.434, 5.695], [1.425, 5.303, 2.861], [9.274, 1.833, 4.696], [7.003, 5.961, 1.506], [10.01, 10.68, 10.046], [11.346, 0.871, 2.925], [1.785, 2.577, 3.955], [8.365, 2.36, 7.442], [1.094, 4.75, 5.734], [7.563, 6.239, 10.38], [4.623, 5.263, 9.662], [2.5, 3.743, 10.515], [1.973, 6.482, 10.087], [1.774, 7.812, 1.052], [0.447, 10.597, 0.779], [2.233, 0.93, 10.956], [8.422, 3.699, 11.617], [3.271, 3.785, 7.625], [11.415, 6.02, 8.177], [4.116, 10.087, 8.11]]}}, "structure_relaxed_by_dft": {"cubic_cell_side_angstrom": 11.641, "positions_angstrom": {"K": [[6.425, 8.881, 5.401], [5.271, 8.282, 11.306], [4.736, 3.515, 2.014], [2.847, 7.583, 6.1], [10.268, 10.387, 6.094], [2.808, 10.097, 3.492], [10.056, 6.833, 1.382], [7.828, 5.354, 5.063]], "O": [[1.708, 11.571, 0.461], [8.868, 11.612, 10.692], [8.49, 8.72, 6.986], [4.713, 0.009, 8.169], [11.575, 5.308, 6.688], [4.557, 4.595, 8.16], [4.322, 10.006, 9.811], [7.52, 2.312, 11.223], [1.198, 6.618, 8.649], [1.039, 6.627, 1.84], [2.329, 3.45, 8.914], [11.376, 4.816, 2.664], [1.276, 5.729, 4.467], [9.665, 3.261, 3.99], [3.667, 2.373, 6.962], [11.123, 10.343, 11.174], [8.502, 4.948, 10.496], [9.323, 3.937, 1.329], [1.04, 9.204, 1.385], [3.294, 2.228, 4.39], [8.006, 7.213, 9.2], [5.402, 6.35, 1.717], [3.812, 0.806, 10.699], [1.858, 3.635, 2.741], [4.415, 7.81, 3.862], [7.088, 2.826, 6.549], [1.174, 1.102, 3.538], [10.366, 7.224, 8.079], [9.8, 2.964, 10.695], [3.573, 6.512, 9.736], [1.157, 9.889, 5.538], [4.758, 8.96, 7.252], [10.999, 2.167, 2.055], [0.898, 3.207, 5.166], [6.022, 3.593, 4.253], [1.657, 5.095, 10.858], [11.27, 11.178, 2.031], [1.6, 7.679, 11.068], [9.076, 3.623, 8.12], [7.912, 6.309, 2.733], [7.028, 4.463, 0.806], [7.738, 1.49, 4.362], [4.073, 4.132, 10.719], [7.474, 6.953, 0.189], [6.041, 5.824, 9.971], [2.026, 2.497, 11.404], [7.942, 1.353, 8.651], [3.111, 5.661, 2.712], [11.018, 4.902, 9.244], [9.407, 1.728, 6.334], [10.247, 0.673, 4.117], [1.386, 0.652, 9.617], [10.698, 11.439, 8.786], [5.427, 1.144, 5.362], [6.318, 0.191, 10.37], [2.481, 4.74, 6.587], [3.098, 0.018, 5.773], [0.838, 0.488, 7.054], [2.476, 10.197, 7.853], [11.303, 2.371, 8.602], [3.342, 7.931, 1.451], [9.452, 9.273, 9.48]], "Si": [[6.501, 2.351, 5.055], [0.239, 0.88, 8.503], [1.828, 10.909, 6.524], [7.715, 1.034, 10.244], [10.351, 3.601, 2.497], [4.848, 11.578, 9.797], [9.026, 8.153, 8.34], [4.127, 6.922, 2.593], [10.265, 3.467, 9.253], [3.881, 1.419, 5.679], [1.428, 5.295, 2.848], [9.271, 1.837, 4.703], [6.999, 5.953, 1.508], [10.004, 10.665, 10.03], [11.331, 0.864, 2.922], [1.789, 2.566, 3.935], [8.346, 2.357, 7.44], [1.094, 4.733, 5.718], [7.558, 6.228, 10.365], [4.622, 5.251, 9.644], [2.487, 3.748, 10.508], [1.974, 6.488, 10.055], [1.784, 7.803, 1.04], [0.451, 10.582, 0.78], [2.219, 0.943, 10.941], [8.411, 3.688, 11.608], [3.265, 3.766, 7.614], [11.394, 6.015, 8.15], [4.089, 10.059, 8.118]]}}, "run_times": ["melt and quench on the learned potential PET-MAD-S 1.6 (with VASP's single points, to correct its pressure), 6 runs (99 to 102 atoms): 3,376 to 7,270 s each on 4 vCPUs (AMD EPYC, Intel Xeon).", "r²SCAN+rVV10 relaxation in VASP, 6 runs (99 to 102 atoms): 261 to 1,187 s each on 16 vCPUs (AMD EPYC, Intel Xeon).", "r²SCAN response to a field in VASP, 4 runs (99 to 102 atoms): 767 to 3,184 s each on 16 vCPUs (AMD EPYC, Intel Xeon).", "r²SCAN+rVV10 force constants in VASP, 4 runs (99 to 102 atoms): 482 to 927 s each on 16 vCPUs (AMD EPYC, Intel Xeon).", "r²SCAN+rVV10 elastic constants in VASP, 6 runs (99 to 102 atoms): 742 to 1,034 s each on 16 vCPUs (AMD EPYC, Intel Xeon).", "HSE06 levels in VASP, 4 runs (99 to 102 atoms): 135 to 214 s each on 16 vCPUs (AMD EPYC, Intel Xeon).", "r²SCAN optical spectrum in VASP, 4 runs (99 to 102 atoms): 458 to 575 s each on 16 vCPUs (AMD EPYC, Intel Xeon).", "r²SCAN response to a field in VASP (again, by damped steps, as the Born charges had missed their sum rule) (102 atoms): 1,665 s on 16 vCPUs (Intel Xeon)."]}